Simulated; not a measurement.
{"formula": "Cr4Se3S3", "space_group": "R3", "property": "effective masses", "method": {"name": "r²SCAN without spin–orbit coupling or phonons, as the bare bands' conductivity masses, averaged over each edge's carriers at 300 K", "program": "The DFT code and BoltzTraP2 26.3.1", "known_error": "We have no test on magnets, whose masses depend strongly on the functional."}, "notes": ["A carrier's mass is the harmonic mean over directions.", "The distance to the next band is the least at one k-point, among the states within 0.1 eV of the edge.", "Spin–orbit coupling splits a degenerate valence top, and can make the holes' density-of-states mass lighter.", "The moments are held in their order, which a real crystal may have lost at 300 K. Another order, even of nearly the same energy, can halve or double a heavy mass.", "The remaining notes are on the crystal's structure and ground state.", "r²SCAN can choose the wrong magnetic order, or give one to a crystal that really has none."], "caution": "Some of these results are doubtful; see the notes after them.", "structure": {"cell": {"a": 6.117, "c": 17.286}, "sites": [["Cr", "3a", 0, 0, -0.0104], ["Cr", "3a", 0, 0, 0.1542], ["Cr", "3a", 0, 0, 0.3385], ["Cr", "3a", 0, 0, 0.6667], ["Se", "9b", 0.0042, 0.6576, 0.9127], ["S", "9b", 0.0166, 0.345, 0.7394]], "relaxed_in": "r²SCAN", "starting_structure": "a calculated one from the Materials Project"}, "values": {"electron_mass_mₑ": 2.2, "electron_masses_by_direction_mₑ": {"in the ab plane": 3.1, "along c": 1.4}, "electron_density_of_states_mass_mₑ": 3.9, "effective_density_of_conduction_states_at_300_K_per_cm3": 1.9e+20, "distance_to_the_next_conduction_band_of_its_spin_eV": 0.0, "hole_mass_mₑ": 0.82, "hole_masses_by_direction_mₑ": {"in the ab plane": 0.89, "along c": 0.7}, "hole_density_of_states_mass_mₑ": 1.3, "effective_density_of_valence_states_at_300_K_per_cm3": 3.6e+19, "distance_to_the_next_valence_band_of_its_spin_eV": 0.0}, "ground_state": {"method": "r²SCAN", "program": "dft", "energy_above_hull_meV_per_atom": 11, "magnetic_order": "antiferromagnetic"}, "notes_on_the_results": {"notes": ["Two bands of one spin meet at the conduction bottom.", "Two bands of one spin meet at the valence top.", "The magnetic cell is twice as large as the crystal's primitive cell. That folds the bands, so the next band can be the same one, brought from another wavevector.", "The remaining notes are on the crystal's structure and ground state.", "Against the structure on which the magnetic orders were first compared, the lowest one's relaxation shifts atoms by up to 0.06 Å.", "Without a U, the gap in r²SCAN of a compound with moments on an open d shell can be several times too narrow."]}, "run_times": {"this_property": ["r²SCAN single point with band energies, 5 runs (20 atoms, 108 k-points, spin-polarised): from 30 s (bands at 35 k-points) to 2.8 min (bands at 320 k-points) on 16 vCPUs (AMD EPYC), summing to 9.3 min.", "BoltzTraP2, band interpolation and Boltzmann transport (20 atoms, 12 bands, 369 irreducible k-points): 6 s on 4 vCPUs (Intel Xeon).", "Together these used 2.5 vCPU-hours."]}}